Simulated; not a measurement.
{"molecule": "La(OH)3", "what": "How trihydroxolanthanum ionises, takes up an electron and breaks into ions, in the gas", "formula": "H3LaO3", "ligands": {"OH": "hydroxo"}, "about": "Each species is calculated as one molecule in vacuum, in its lowest form found. Molecules are chosen to fill series, and some have never been made.", "series": ["The ions of M(OH)3, in the gas", "The ions of LaX3, in the gas", "The ions of LaH₃₋ₙ(OH)ₙ, in the gas", "The ions of LaMe₃₋ₙ(OH)ₙ, in the gas", "The ions of LaEt₃₋ₙ(OH)ₙ, in the gas", "The ions of LaI₃₋ₙ(OH)ₙ, in the gas", "The ions of La(NMe2)₃₋ₙ(OH)ₙ, in the gas", "The ions of La(OH)ₙ, in the gas", "The ions of La(OH)₃₋ₙ(OEt)ₙ, in the gas", "Ions by the loss of OH from M(OH)3, in the gas", "Ions by the loss of X from LaX3, in the gas", "Ions by the loss of OH from La(OH)ₙ, in the gas"], "method": {"program": "PySCF 2.15.1, with density fitting. Our own code converges most of its orbitals, by direct minimisation, moves the atoms, and does some of its sums in a faster order.", "structures": "Relaxed in ωB97X-D3(BJ) and def2-TZVP (def2-SVP on C and H past 12 atoms), with core potentials beyond Kr, and with diffuse s and p functions for an anion. Differences of its forces gave the harmonic vibrations. Hirshfeld's charges and spins rest on spherical, spin-restricted Hartree–Fock atoms in their ground configurations, with fractional fillings.", "search": "A neutral's shapes, conformers and spins were searched with the learned potential OrbMol-v2, and then with DFT. Each ion was relaxed in its likely spins, first in def2-SVP, from the neutral's structure, from forms that the potential proposed and, with up to 8 atoms, from stretched and bent ones. It's the lowest form that any start reached, even if its bonds changed. Other isomers weren't searched for, and may lie lower.", "energies": "Differences of single points on those structures, with all electrons and scalar relativity (X2C), in x2c-TZVPPall with diffuse s, p and d functions (on H, x2c-TZVPall with a diffuse s). Each electronic state is the lowest found in ωB97X-D3(BJ), and the other methods start from it. Open shells are unrestricted, and so is a singlet where that was found to lower it. The main method is ωB97M-V, whose VV10 term is added after convergence, and B2GP-PLYP is a double hybrid. Each species has the spin that is lowest in ωB97M-V, unless all three other functionals put another lower. PBE0, and r²SCAN more so, tend to spread a hole or an extra electron too widely, which makes such ions too stable. An anion counts only if it holds its electron, in ωB97M-V and at its own structure, since the energy of one that doesn't depends on the basis.", "CCSD(T)": "On BHandHLYP's determinant of the same state, in x2c-QZVPPall with diffuse s to f functions (on H, x2c-TZVPPall with diffuse s and p). The empty orbitals are cut to the natural ones with fillings over about 10⁻⁴, and MP2 adds the rest. The valence is correlated, with the outer core of groups 1 to 12 and the filled d shell of groups 13 and 14. It isn't extrapolated to a complete basis.", "shared_terms": "Every method's value includes the same spin–orbit shift, from two-component X2C with Boettger's screening, in a split-valence basis, with 30% exact and 70% non-collinear Slater exchange, whose spin part is scaled where a transition metal's spin would otherwise change. In tests that scaling itself lowered a state by up to 0.14 eV (2% of an ionisation energy), and which states had it isn't recorded. The shift can also miss much of a degenerate level's lowering, which matters most in small radicals of heavy metals. Adiabatic values and thresholds are for 0 K, with the same unscaled zero-point energies. Vertical ones have none. An affinity is positive where the anion lies below the neutral.", "neutrals_whose_search_was_refined_in_PBE0-D3(BJ)_in_dft": ["La(OH)3", "La(OH)2", "OH"]}, "checks_against_measurements": ["On 24 measured vertical ionisation energies of transition metals' compounds (d⁰ and d¹⁰ halides and oxides, metallocenes and two carbonyls), ωB97M-V is off by a mean of 0.22 eV (2.3%), which passes the limit of 5% that was set beforehand, as do its trends. It had no case like this one, so this counts as unchecked.", "On 23 measured adiabatic ionisation energies of transition metals' compounds (small oxides, carbonyls, Cp compounds and three monofluorides), ωB97M-V is off by a mean of 0.22 eV (2.9%), which passes the limit of 5% that was set beforehand, as do its trends. It had no case like this one, so this counts as unchecked.", "On 36 measured adiabatic electron affinities of transition metals' compounds (mostly oxides and carbonyls, with only two halides), ωB97M-V is off by a mean of 0.20 eV (9.8%), which passes the limit of 12% that was set beforehand, as do its trends. It had no case like this one, so this counts as unchecked.", "On 14 measured vertical detachment energies (two thirds of them of metal halides' closed-shell anions), ωB97M-V is off by a mean of 0.13 eV (2.7%), but that is too few to judge. It gave no value for 1 more. Its mean signed error is -2.0%, and its largest is 0.22 eV. Its differences between related molecules are 17% off, and 5 of the 5 that are clearly not zero have the right sign. The other methods' mean errors are PBE0-D3(BJ) 11.1% on 14, r²SCAN-D4 15.0% on 14, B2GP-PLYP-D3(BJ) 5.4% on 14, CCSD(T) 1.2% on 14.", "On 16 measured thresholds of dissociative ionisation (of halomethanes, three hydrides and three carbonyls), ωB97M-V is off by a mean of 0.25 eV (2.1%), which passes the limit of 3% that was set beforehand, as do its trends. It had no case like this one, so this counts as unchecked.", "Vertical affinities and the other thresholds have no check of their own."], "check_of_the_search": "120 of these molecules, of up to 25 atoms, were drawn at random and calculated again from other starts, with twice the search. Of 63 main-group ones, 59 kept their ionisation energies and adiabatic affinity within 0.05 eV (about 0.5% of an ionisation energy), and in 1 a value changed by over 0.2 eV or only one search found the ion. Of 57 with a transition metal, 54 kept their ionisation energies and adiabatic affinity within 0.05 eV (about 0.5% of an ionisation energy), and in none a value changed by over 0.2 eV or only one search found the ion.", "check_in_a_second_code": "Psi4 1.11 repeated ωB97M-V's single points for 56 small molecules drawn at random, from its own first guess and with no search for the electronic state. Of 99 adiabatic ionisation energies and affinities, 88 agree within 0.02 eV (about 0.2% of an ionisation energy, or 1% of an affinity), and 9 differ by over 0.1 eV. In 8 of those Psi4's total energies are the higher, as they would be if it stopped in a higher state. The median difference is 0.3 meV. ", "ionisation": {"vertical_ionisation_energy": {"eV": {"ωB97M-V": 10.34, "PBE0-D3(BJ)": 9.66, "r²SCAN-D4": 9.24, "B2GP-PLYP-D3(BJ)": 10.1, "CCSD(T)": 10.41}, "agreement": "They agree on its sign, and span 1.17 eV (11% of ωB97M-V's).", "of_which_eV": {"spin–orbit": 0.0}}, "adiabatic_ionisation_energy": {"eV": {"ωB97M-V": 9.18, "PBE0-D3(BJ)": 8.95, "r²SCAN-D4": 8.77, "B2GP-PLYP-D3(BJ)": 9.25, "CCSD(T)": 9.34}, "agreement": "They agree on its sign, and span 0.57 eV (6% of ωB97M-V's).", "of_which_eV": {"zero-point": -0.01, "spin–orbit": 0.01}}, "the_ion's_relaxation_from_the_neutral's_structure_in_ωB97M-V_eV": -1.17, "the_orbital_that_is_emptied_in_ωB97M-V": {"percent_on": {"O 2p": 97}, "rms_radius_Å": 2.3, "without_that_electron_it_is_a": "doublet"}}, "attachment": {"vertical_electron_affinity": {"eV": {"ωB97M-V": 0.07, "PBE0-D3(BJ)": 0.26, "r²SCAN-D4": 0.25, "B2GP-PLYP-D3(BJ)": 0.19, "CCSD(T)": 0.21}, "agreement": "They agree on its sign, and span 0.19 eV (271% of ωB97M-V's).", "of_which_eV": {"spin–orbit": 0.0}}, "adiabatic_electron_affinity": {"eV": {"ωB97M-V": 0.17, "PBE0-D3(BJ)": 0.33, "r²SCAN-D4": 0.33, "B2GP-PLYP-D3(BJ)": 0.3, "CCSD(T)": 0.34}, "agreement": "They agree on its sign, and span 0.17 eV (100% of ωB97M-V's).", "of_which_eV": {"zero-point": 0.05, "spin–orbit": -0.01}}, "anion's_vertical_detachment_energy": {"eV": {"ωB97M-V": 0.32, "PBE0-D3(BJ)": 0.5, "r²SCAN-D4": 0.46, "B2GP-PLYP-D3(BJ)": 0.44, "CCSD(T)": 0.48}, "agreement": "They agree on its sign, and span 0.18 eV (56% of ωB97M-V's).", "of_which_eV": {"spin–orbit": 0.0}}, "the_ion's_relaxation_from_the_neutral's_structure_in_ωB97M-V_eV": -0.07, "the_extra_electron's_orbital_in_the_relaxed_anion_in_ωB97M-V": {"percent_on": {"La 6s": 45, "La 5d": 14, "beyond the free atoms' filled and partly filled shells": 40}, "rms_radius_Å": 3.7, "without_that_electron_it_is_a": "singlet"}}, "breaking": {"a_threshold_is": "The least energy that an electron has to bring, for two parts at rest in their lowest forms. An ion can appear later than that, since no barrier or rate of breaking is calculated, and attachment happens only at the molecule's resonances, which aren't calculated either. A negative threshold means that the step gives out energy. To break a bond into neutrals or an ion pair, an electron usually has to excite the molecule first, which can take several eV more than the energy given. Only the breaks that are listed were calculated, and another, such as one within a ligand or the loss of H2 or HX, may need less.", "breaks": [{"parts": [{"species": "La(OH)2", "name": "dihydroxolanthanum", "spins": {"La(OH)2": "doublet", "La(OH)2⁺": "singlet", "La(OH)2⁻": "singlet"}, "in_ωB97M-V_eV": {"adiabatic ionisation energy": 4.86, "adiabatic electron affinity": 0.58}}, {"species": "OH", "name": "hydroxyl radical", "spins": {"OH": "doublet", "OH⁺": "triplet", "OH⁻": "singlet"}, "in_ωB97M-V_eV": {"adiabatic ionisation energy": 12.98, "adiabatic electron affinity": 1.7}}], "thresholds": [{"bond dissociation energy at 0 K": "La(OH)3 → La(OH)2 + OH", "eV": {"ωB97M-V": 5.27, "PBE0-D3(BJ)": 4.99, "r²SCAN-D4": 5.02, "B2GP-PLYP-D3(BJ)": 5.15, "CCSD(T)": 5.21}, "agreement": "They agree on its sign, and span 0.28 eV (5% of ωB97M-V's).", "of_which_eV": {"zero-point": -0.1, "spin–orbit": 0.01}}, {"dissociative ionisation": "e⁻ + La(OH)3 → La(OH)2⁺ + OH + 2 e⁻", "eV": {"ωB97M-V": 10.13, "PBE0-D3(BJ)": 9.97, "r²SCAN-D4": 9.96, "B2GP-PLYP-D3(BJ)": 10.15, "CCSD(T)": 10.18}, "agreement": "They agree on its sign, and span 0.22 eV (2% of ωB97M-V's).", "of_which_eV": {"zero-point": -0.07, "spin–orbit": 0.01}, "dissociation_energy_of_La(OH)3⁺_into_these_in_ωB97M-V_eV": 0.95}, {"dissociative ionisation": "e⁻ + La(OH)3 → La(OH)2 + OH⁺ + 2 e⁻", "eV": {"ωB97M-V": 18.24, "PBE0-D3(BJ)": 17.95, "r²SCAN-D4": 18.01, "B2GP-PLYP-D3(BJ)": 18.08, "CCSD(T)": 18.13}, "agreement": "They agree on its sign, and span 0.29 eV (2% of ωB97M-V's).", "of_which_eV": {"zero-point": -0.14, "spin–orbit": 0.01}, "dissociation_energy_of_La(OH)3⁺_into_these_in_ωB97M-V_eV": 9.06}, {"dissociative attachment": "e⁻ + La(OH)3 → La(OH)2⁻ + OH", "eV": {"ωB97M-V": 4.69, "PBE0-D3(BJ)": 4.49, "r²SCAN-D4": 4.63, "B2GP-PLYP-D3(BJ)": 4.57, "CCSD(T)": 4.45}, "agreement": "They agree on its sign, and span 0.24 eV (5% of ωB97M-V's).", "of_which_eV": {"zero-point": -0.14, "spin–orbit": 0.02}, "dissociation_energy_of_La(OH)3⁻_into_these_in_ωB97M-V_eV": 4.86}, {"dissociative attachment": "e⁻ + La(OH)3 → La(OH)2 + OH⁻", "eV": {"ωB97M-V": 3.56, "PBE0-D3(BJ)": 3.41, "r²SCAN-D4": 3.41, "B2GP-PLYP-D3(BJ)": 3.41, "CCSD(T)": 3.43}, "agreement": "They agree on its sign, and span 0.15 eV (4% of ωB97M-V's).", "of_which_eV": {"zero-point": -0.1, "spin–orbit": 0.01}, "dissociation_energy_of_La(OH)3⁻_into_these_in_ωB97M-V_eV": 3.73}, {"ion pair": "e⁻ + La(OH)3 → La(OH)2⁺ + OH⁻ + e⁻", "eV": {"ωB97M-V": 8.42, "PBE0-D3(BJ)": 8.39, "r²SCAN-D4": 8.35, "B2GP-PLYP-D3(BJ)": 8.41, "CCSD(T)": 8.4}, "agreement": "They agree on its sign, and span 0.07 eV (1% of ωB97M-V's).", "of_which_eV": {"zero-point": -0.07, "spin–orbit": 0.01}}]}], "notes": ["In ωB97M-V the lowest dissociative ionisation here is e⁻ + La(OH)3 → La(OH)2⁺ + OH + 2 e⁻, at 10.13 eV. It's the lowest in the other methods too.", "In ωB97M-V the lowest dissociative attachment here is e⁻ + La(OH)3 → La(OH)2 + OH⁻, at 3.56 eV. It's the lowest in the other methods too."]}, "structures": [{"species": "La(OH)3", "spin": "singlet", "in_ωB97X-D3(BJ)": {"parts": [{"part": "La", "count": 1, "Hirshfeld_charge_e": 1.08}, {"part": "OH", "count": 3, "distances_Å": {"La–O": 2.194}, "Hirshfeld_charge_e": -0.36}], "angles_degrees": {"O–La–O": [118, 119]}, "zero_point_energy_eV": 0.996, "harmonic_wavenumbers_cm⁻¹": "37 115 121 253 323 328 426 433 449 537 537 565 3981 3982 3983", "atoms_Å": "La 0.000 0.000 0.000; O -0.800 0.872 -1.847; H -1.186 1.317 -2.598; O 1.724 0.968 0.952; H 2.416 1.452 1.396; O -1.341 -1.215 1.240; H -1.965 -1.662 1.808"}}, {"species": "La(OH)3⁺", "spin": "doublet", "⟨S²⟩_in_ωB97M-V": 0.76, "starts_relaxed": {"by the learned potential": 28, "by DFT": 7}, "in_ωB97X-D3(BJ)": {"parts": [{"part": "La", "count": 1, "Hirshfeld_charge_e": 1.37, "Hirshfeld_spin": -0.02}, {"part": "OH", "count": 2, "distances_Å": {"La–O": 2.261}, "Hirshfeld_charge_e": -0.06, "Hirshfeld_spin": 0.51}, {"part": "OH", "count": 1, "distances_Å": {"La–O": 2.093}, "Hirshfeld_charge_e": -0.25, "Hirshfeld_spin": 0.0}], "angles_degrees": {"O–La–O": [59, 113, 114]}, "zero_point_energy_eV": 0.987, "harmonic_wavenumbers_cm⁻¹": "36i 86 97 229 274 306 448 465 516 537 644 661 3859 3873 3931", "atoms_Å": "La 0.000 0.000 0.000; O 0.045 1.506 -1.686; H -0.040 2.375 -2.094; O 1.169 1.933 0.196; H 1.283 2.890 0.166; O -1.804 -0.010 1.061; H -2.635 0.134 1.516"}}, {"species": "La(OH)3⁻", "spin": "doublet", "⟨S²⟩_in_ωB97M-V": 0.75, "starts_relaxed": {"by the learned potential": 28, "by DFT": 6}, "in_ωB97X-D3(BJ)": {"parts": [{"part": "La", "count": 1, "Hirshfeld_charge_e": 0.2, "Hirshfeld_spin": 0.97}, {"part": "OH", "count": 3, "distances_Å": {"La–O": 2.225}, "Hirshfeld_charge_e": -0.4, "Hirshfeld_spin": 0.01}], "angles_degrees": {"O–La–O": [110]}, "zero_point_energy_eV": 0.946, "harmonic_wavenumbers_cm⁻¹": "108 121 123 180 225 230 263 268 301 477 477 503 3993 3994 3994", "atoms_Å": "La 0.000 0.000 0.000; O -1.503 1.187 -1.133; H -2.154 1.713 -1.590; O 0.967 1.264 1.555; H 1.350 1.811 2.236; O -0.967 -1.771 0.939; H -1.405 -2.506 1.358"}}], "run_times": ["ωB97X-D3(BJ) relaxations of a neutral species, with its vibrations, and its single points in four functionals and with spin–orbit coupling, and its ions at that structure, its Hartree–Fock orbitals and its dipole in small fields, in PySCF, 3 runs (2 to 7 atoms): 21 to 403 s each on 4 vCPUs (AMD EPYC).", "CCSD(T) in a quadruple-zeta basis, in PySCF, 9 runs (5 to 7 atoms): 112 to 881 s each on 8 vCPUs (AMD EPYC, Intel Xeon).", "search over the ions' shapes, conformers and spins, with the learned potential OrbMol-v2, 2 runs (5 to 7 atoms): 22 to 41 s each on 4 vCPUs (AMD EPYC).", "ωB97X-D3(BJ) relaxations of a cation, with its vibrations, and its single points in four functionals and with spin–orbit coupling, in PySCF, 3 runs (2 to 7 atoms): 16 to 509 s each on 4 vCPUs (AMD EPYC).", "ωB97X-D3(BJ) relaxations of an anion, with its vibrations, and its single points in four functionals and with spin–orbit coupling, in PySCF, 3 runs (2 to 7 atoms): 16 to 441 s each on 4 vCPUs (AMD EPYC).", "CCSD(T) in a quadruple-zeta basis, in PySCF, 3 runs (2 atoms): 8 s each on 4 vCPUs (AMD EPYC)."]}